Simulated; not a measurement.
{"material": "amorphous Mg₂Ta₂O₇ on 4H-SiC", "family": "amorphous insulators on GaN and silicon carbide", "design": {"channel": "4H-SiC", "host": "Ta", "guest": "Mg", "share": 0.5, "nitrogen": 0}, "what": "one periodic stack of amorphous Mg₂Ta₂O₇ and 4H-SiC(0001), with two interfaces", "formula": "Mg18Ta18C120H24O75Si120", "method": "Quenched from the melt with the learned potential PET-MAD, and partly relaxed in r²SCAN with the channel's inner planes held. The barriers use this stack's line-up, HSE06 edges for the channel, and dielectric-dependent PBE0 edges for the vibrating glass. The channel is two mirrored halves, whose backs are capped with hydrogen and face each other across a gap.", "check_against_measurements": {"summary": "Barriers for holes were compared with 18 photoemission values from three groups, mostly of simple oxides on GaN. A change of insulator within one group's values was 0.63 eV off, against 1.03 eV for predicting no change, but among the metal oxides alone it was hardly better than predicting no change. Barriers for electrons failed the same check (1.6 eV off, no better than no change), and oxynitrides, the interface's own dipole and the other properties are unchecked.", "properties": {"barrier for holes": {"bar": "missed, with an error in a change of 0.63 eV, where 0.5 was allowed and predicting no change gives 1.03", "least_change_taken_as_resolved": "0.65 eV"}}, "failed": {"barrier for electrons": "an error in a change of 1.63 eV, against a bar of 0.50 and 1.60 for predicting no change"}}, "known_limit": "Against 12 measured cases on GaN and SiC, ten of this method's conduction edges were within about 0.8 eV, as often high as low. MgO's was about 3 eV too low, and that of an oxide of Al and Ti 1.5 eV too high. So a change in the barrier for electrons between insulators was no better than predicting none.", "caveats": ["By our own rule, a cell is partly crystallised if its cations' strongest Bragg peak is over half a perfect crystal's. Glassy ones have 0.15 to 0.4 of it, and some lie between.", "The hybrid's gaps of these glasses can miss those of real films by about 2 eV either way. Silica's is 9.9 eV against a measured 8.9 (Afanas'ev and Stesmans, 2000), and MgO's barriers on GaN are 2.3 eV for holes and 0.1 for electrons, against a measured 1.2 and 2.8 (Supardan and colleagues, 2019)."], "quench_ps": 13.8, "partly_crystallised": false, "strongest_bragg_peak_of_the_cations": 0.273, "barriers_ev": {"electrons": 1.381, "holes": 1.774}, "r2scan_gap_at_one_k_point_ev": 2.162, "largest_force_left_ev_angstrom": 0.491, "structure_from_learned_potential": {"lattice_angstrom": [[9.228, 5.328, 0.0], [-9.228, 5.328, 0.0], [0.0, 0.0, 44.883]], "sites_fractional": [["Si", 0.9971, 0.5, 0.6102], ["Si", 0.17, 0.8366, 0.6106], ["Si", 0.0025, 0.0018, 0.6098], ["Si", 0.1642, 0.3327, 0.6106], ["Si", 0.3344, 0.6699, 0.6101], ["Si", 0.3316, 0.1657, 0.6094], ["Si", 0.5022, 0.5022, 0.61], ["Si", 0.6706, 0.8371, 0.6106], ["Si", 0.5002, 0.0006, 0.6103], ["Si", 0.6674, 0.3397, 0.6107], ["Si", 0.8327, 0.6696, 0.6102], ["Si", 0.8354, 0.173, 0.6117], ["C", 0.1664, 0.6679, 0.5971], ["C", 0.335, 0.0011, 0.5958], ["C", 0.1663, 0.1678, 0.596], ["C", 0.3337, 0.5013, 0.5974], ["C", 0.5025, 0.8349, 0.5966], ["C", 0.4994, 0.3344, 0.5968], ["C", 0.6668, 0.6692, 0.5962], ["C", 0.836, 0.0052, 0.5972], ["C", 0.6675, 0.1707, 0.5979], ["C", 0.8327, 0.5035, 0.5961], ["C", 0.0014, 0.8345, 0.5968], ["C", 0.9998, 0.3349, 0.5963], ["Si", 0.1664, 0.6668, 0.5546], ["Si", 0.3336, 0.0, 0.5542], ["Si", 0.1662, 0.1666, 0.5542], ["Si", 0.3334, 0.5003, 0.5547], ["Si", 0.5005, 0.8334, 0.5544], ["Si", 0.5, 0.3334, 0.5544], ["Si", 0.6665, 0.6671, 0.5543], ["Si", 0.8339, 0.0014, 0.5547], ["Si", 0.6669, 0.1676, 0.5549], ["Si", 0.8331, 0.5006, 0.5543], ["Si", 0.0003, 0.8334, 0.5545], ["Si", 0.9996, 0.3332, 0.5545], ["C", 0.1667, 0.5, 0.5406], ["C", 0.3333, 0.8333, 0.5406], ["C", 0.1667, 1.0, 0.5406], ["C", 0.3333, 0.3333, 0.5406], ["C", 0.5, 0.6667, 0.5406], ["C", 0.5, 0.1667, 0.5406], ["C", 0.6667, 0.5, 0.5406], ["C", 0.8333, 0.8333, 0.5406], ["C", 0.6667, 1.0, 0.5406], ["C", 0.8333, 0.3333, 0.5406], ["C", 0.0, 0.6667, 0.5406], ["C", 0.0, 0.1667, 0.5406], ["Si", 0.1667, 0.5, 0.4984], ["Si", 0.3333, 0.8333, 0.4984], ["Si", 0.1667, 1.0, 0.4984], ["Si", 0.3333, 0.3333, 0.4984], ["Si", 0.5, 0.6667, 0.4984], ["Si", 0.5, 0.1667, 0.4984], ["Si", 0.6667, 0.5, 0.4984], ["Si", 0.8333, 0.8333, 0.4984], ["Si", 0.6667, 1.0, 0.4984], ["Si", 0.8333, 0.3333, 0.4984], ["Si", 0.0, 0.6667, 0.4984], ["Si", 0.0, 0.1667, 0.4984], ["C", 0.1667, 0.6667, 0.4843], ["C", 0.3333, 0.0, 0.4843], ["C", 0.1667, 0.1667, 0.4843], ["C", 0.3333, 0.5, 0.4843], ["C", 0.5, 0.8333, 0.4843], ["C", 0.5, 0.3333, 0.4843], ["C", 0.6667, 0.6667, 0.4843], ["C", 0.8333, 0.0, 0.4843], ["C", 0.6667, 0.1667, 0.4843], ["C", 0.8333, 0.5, 0.4843], ["C", 0.0, 0.8333, 0.4843], ["C", 0.0, 0.3333, 0.4843], ["Si", 0.1667, 0.6667, 0.4423], ["Si", 0.3333, 0.0, 0.4423], ["Si", 0.1667, 0.1667, 0.4423], ["Si", 0.3333, 0.5, 0.4423], ["Si", 0.5, 0.8333, 0.4423], ["Si", 0.5, 0.3333, 0.4423], ["Si", 0.6667, 0.6667, 0.4423], ["Si", 0.8333, 0.0, 0.4423], ["Si", 0.6667, 0.1667, 0.4423], ["Si", 0.8333, 0.5, 0.4423], ["Si", 0.0, 0.8333, 0.4423], ["Si", 0.0, 0.3333, 0.4423], ["C", 1.0, 0.5, 0.4284], ["C", 0.1667, 0.8333, 0.4284], ["C", 0.0, 0.0, 0.4284], ["C", 0.1667, 0.3333, 0.4284], ["C", 0.3333, 0.6667, 0.4284], ["C", 0.3333, 0.1667, 0.4284], ["C", 0.5, 0.5, 0.4284], ["C", 0.6667, 0.8333, 0.4284], ["C", 0.5, 1.0, 0.4284], ["C", 0.6667, 0.3333, 0.4284], ["C", 0.8333, 0.6667, 0.4284], ["C", 0.8333, 0.1667, 0.4284], ["Si", 1.0, 0.5, 0.3862], ["Si", 0.1667, 0.8333, 0.3862], ["Si", 0.0, 0.0, 0.3862], ["Si", 0.1667, 0.3333, 0.3862], ["Si", 0.3333, 0.6667, 0.3862], ["Si", 0.3333, 0.1667, 0.3862], ["Si", 0.5, 0.5, 0.3862], ["Si", 0.6667, 0.8333, 0.3862], ["Si", 0.5, 1.0, 0.3862], ["Si", 0.6667, 0.3333, 0.3862], ["Si", 0.8333, 0.6667, 0.3862], ["Si", 0.8333, 0.1667, 0.3862], ["C", 0.1667, 0.6667, 0.3721], ["C", 0.3333, 0.0, 0.3721], ["C", 0.1667, 0.1667, 0.3721], ["C", 0.3333, 0.5, 0.3721], ["C", 0.5, 0.8333, 0.3721], ["C", 0.5, 0.3333, 0.3721], ["C", 0.6667, 0.6667, 0.3721], ["C", 0.8333, 0.0, 0.3721], ["C", 0.6667, 0.1667, 0.3721], ["C", 0.8333, 0.5, 0.3721], ["C", 0.0, 0.8333, 0.3721], ["C", 0.0, 0.3333, 0.3721], ["H", 0.1667, 0.6667, 0.3483], ["H", 0.3333, 0.0, 0.3483], ["H", 0.1667, 0.1667, 0.3483], ["H", 0.3333, 0.5, 0.3483], ["H", 0.5, 0.8333, 0.3483], ["H", 0.5, 0.3333, 0.3483], ["H", 0.6667, 0.6667, 0.3483], ["H", 0.8333, 0.0, 0.3483], ["H", 0.6667, 0.1667, 0.3483], ["H", 0.8333, 0.5, 0.3483], ["H", 0.0, 0.8333, 0.3483], ["H", 0.0, 0.3333, 0.3483], ["Si", 0.9993, 0.4995, 0.0082], ["Si", 0.1652, 0.8341, 0.998], ["Si", 0.9969, 0.9987, 0.999], ["Si", 0.1675, 0.3372, 0.9986], ["Si", 0.3324, 0.6626, 0.9981], ["Si", 0.3328, 0.1638, 0.997], ["Si", 0.4979, 0.4995, 0.0011], ["Si", 0.6697, 0.8348, 0.9997], ["Si", 0.4991, 0.0027, 0.9987], ["Si", 0.6647, 0.3351, 0.999], ["Si", 0.8338, 0.6699, 0.9989], ["Si", 0.8317, 0.1685, 0.999], ["C", 0.1679, 0.6669, 0.0131], ["C", 0.3318, 0.9992, 0.0136], ["C", 0.1658, 0.1676, 0.0117], ["C", 0.3326, 0.5003, 0.0141], ["C", 0.4987, 0.8322, 0.0124], ["C", 0.4979, 0.3322, 0.0135], ["C", 0.6669, 0.6666, 0.014], ["C", 0.8332, 0.0019, 0.0138], ["C", 0.6657, 0.1697, 0.0134], ["C", 0.8324, 0.5017, 0.0133], ["C", 0.9985, 0.8333, 0.0136], ["C", 0.0006, 0.3334, 0.0146], ["Si", 0.1682, 0.6679, 0.0564], ["Si", 0.333, 0.0004, 0.0554], ["Si", 0.1669, 0.1667, 0.0549], ["Si", 0.3335, 0.5001, 0.0561], ["Si", 0.4998, 0.8331, 0.0552], ["Si", 0.4989, 0.3319, 0.0557], ["Si", 0.667, 0.6672, 0.056], ["Si", 0.8332, 0.0001, 0.0558], ["Si", 0.6657, 0.1668, 0.0556], ["Si", 0.8323, 0.5003, 0.0567], ["Si", 0.9997, 0.834, 0.0556], ["Si", 0.0003, 0.3325, 0.0569], ["C", 0.1667, 0.5, 0.07], ["C", 0.3333, 0.8333, 0.07], ["C", 0.1667, 1.0, 0.07], ["C", 0.3333, 0.3333, 0.07], ["C", 0.5, 0.6667, 0.07], ["C", 0.5, 0.1667, 0.07], ["C", 0.6667, 0.5, 0.07], ["C", 0.8333, 0.8333, 0.07], ["C", 0.6667, 1.0, 0.07], ["C", 0.8333, 0.3333, 0.07], ["C", 0.0, 0.6667, 0.07], ["C", 0.0, 0.1667, 0.07], ["Si", 0.1667, 0.5, 0.1122], ["Si", 0.3333, 0.8333, 0.1122], ["Si", 0.1667, 1.0, 0.1122], ["Si", 0.3333, 0.3333, 0.1122], ["Si", 0.5, 0.6667, 0.1122], ["Si", 0.5, 0.1667, 0.1122], ["Si", 0.6667, 0.5, 0.1122], ["Si", 0.8333, 0.8333, 0.1122], ["Si", 0.6667, 1.0, 0.1122], ["Si", 0.8333, 0.3333, 0.1122], ["Si", 0.0, 0.6667, 0.1122], ["Si", 0.0, 0.1667, 0.1122], ["C", 0.1667, 0.6667, 0.1262], ["C", 0.3333, 0.0, 0.1262], ["C", 0.1667, 0.1667, 0.1262], ["C", 0.3333, 0.5, 0.1262], ["C", 0.5, 0.8333, 0.1262], ["C", 0.5, 0.3333, 0.1262], ["C", 0.6667, 0.6667, 0.1262], ["C", 0.8333, 0.0, 0.1262], ["C", 0.6667, 0.1667, 0.1262], ["C", 0.8333, 0.5, 0.1262], ["C", 0.0, 0.8333, 0.1262], ["C", 0.0, 0.3333, 0.1262], ["Si", 0.1667, 0.6667, 0.1683], ["Si", 0.3333, 0.0, 0.1683], ["Si", 0.1667, 0.1667, 0.1683], ["Si", 0.3333, 0.5, 0.1683], ["Si", 0.5, 0.8333, 0.1683], ["Si", 0.5, 0.3333, 0.1683], ["Si", 0.6667, 0.6667, 0.1683], ["Si", 0.8333, 0.0, 0.1683], ["Si", 0.6667, 0.1667, 0.1683], ["Si", 0.8333, 0.5, 0.1683], ["Si", 0.0, 0.8333, 0.1683], ["Si", 0.0, 0.3333, 0.1683], ["C", 1.0, 0.5, 0.1822], ["C", 0.1667, 0.8333, 0.1822], ["C", 0.0, 0.0, 0.1822], ["C", 0.1667, 0.3333, 0.1822], ["C", 0.3333, 0.6667, 0.1822], ["C", 0.3333, 0.1667, 0.1822], ["C", 0.5, 0.5, 0.1822], ["C", 0.6667, 0.8333, 0.1822], ["C", 0.5, 1.0, 0.1822], ["C", 0.6667, 0.3333, 0.1822], ["C", 0.8333, 0.6667, 0.1822], ["C", 0.8333, 0.1667, 0.1822], ["Si", 1.0, 0.5, 0.2244], ["Si", 0.1667, 0.8333, 0.2244], ["Si", 0.0, 0.0, 0.2244], ["Si", 0.1667, 0.3333, 0.2244], ["Si", 0.3333, 0.6667, 0.2244], ["Si", 0.3333, 0.1667, 0.2244], ["Si", 0.5, 0.5, 0.2244], ["Si", 0.6667, 0.8333, 0.2244], ["Si", 0.5, 1.0, 0.2244], ["Si", 0.6667, 0.3333, 0.2244], ["Si", 0.8333, 0.6667, 0.2244], ["Si", 0.8333, 0.1667, 0.2244], ["C", 0.1667, 0.6667, 0.2384], ["C", 0.3333, 0.0, 0.2384], ["C", 0.1667, 0.1667, 0.2384], ["C", 0.3333, 0.5, 0.2384], ["C", 0.5, 0.8333, 0.2384], ["C", 0.5, 0.3333, 0.2384], ["C", 0.6667, 0.6667, 0.2384], ["C", 0.8333, 0.0, 0.2384], ["C", 0.6667, 0.1667, 0.2384], ["C", 0.8333, 0.5, 0.2384], ["C", 0.0, 0.8333, 0.2384], ["C", 0.0, 0.3333, 0.2384], ["H", 0.1667, 0.6667, 0.2623], ["H", 0.3333, 0.0, 0.2623], ["H", 0.1667, 0.1667, 0.2623], ["H", 0.3333, 0.5, 0.2623], ["H", 0.5, 0.8333, 0.2623], ["H", 0.5, 0.3333, 0.2623], ["H", 0.6667, 0.6667, 0.2623], ["H", 0.8333, 0.0, 0.2623], ["H", 0.6667, 0.1667, 0.2623], ["H", 0.8333, 0.5, 0.2623], ["H", 0.0, 0.8333, 0.2623], ["H", 0.0, 0.3333, 0.2623], ["O", 0.5526, 0.3572, 0.9112], ["O", 0.6708, 0.1817, 0.9064], ["O", 0.4733, 0.8348, 0.9044], ["Mg", 0.3295, 0.4949, 0.6652], ["Ta", 0.2052, 0.5503, 0.7301], ["Ta", 0.186, 0.0232, 0.6761], ["O", 0.1737, 0.1628, 0.6963], ["O", 0.8656, 0.6017, 0.8175], ["Mg", 0.5076, 0.1589, 0.9345], ["Mg", 0.7657, 0.9198, 0.836], ["Ta", 0.6492, 0.495, 0.6778], ["O", 0.8478, 0.0412, 0.8012], ["O", 0.3314, 0.6553, 0.9613], ["O", 0.6787, 0.0367, 0.8472], ["O", 0.507, 0.5014, 0.6473], ["O", 0.2009, 0.1248, 0.8669], ["O", 0.3265, 0.4539, 0.9048], ["O", 0.3362, 0.6738, 0.6472], ["O", 0.3655, 0.0245, 0.7965], ["Ta", 0.0647, 0.9317, 0.8572], ["Mg", 0.6732, 0.0225, 0.6765], ["O", 0.1632, 0.859, 0.7579], ["O", 0.6738, 0.3638, 0.6475], ["Mg", 0.0241, 0.2008, 0.6791], ["Mg", 0.5033, 0.8347, 0.9465], ["Mg", 0.3467, 0.3569, 0.737], ["O", 0.8362, 0.1837, 0.6489], ["O", 0.6773, 0.8362, 0.9631], ["O", 0.3483, 0.7051, 0.7506], ["O", 0.8461, 0.1867, 0.9644], ["O", 0.6974, 0.6808, 0.9155], ["O", 0.3053, 0.6179, 0.804], ["Ta", 0.2089, 0.4852, 0.9271], ["Ta", 0.8416, 0.8682, 0.9304], ["Mg", 0.1746, 0.9822, 0.9385], ["O", 0.0074, 0.9949, 0.6472], ["O", 0.426, 0.5075, 0.7739], ["O", 0.2563, 0.3851, 0.8409], ["Ta", 0.8519, 0.3583, 0.6785], ["O", 0.1706, 0.3636, 0.9631], ["Mg", 0.368, 0.2653, 0.8391], ["O", 0.8183, 0.6612, 0.9622], ["O", 0.1565, 0.8258, 0.9629], ["O", 0.9753, 0.4836, 0.6459], ["O", 0.0011, 0.3572, 0.6984], ["O", 0.1884, 0.6344, 0.9045], ["O", 0.1894, 0.687, 0.6993], ["Ta", 0.3461, 0.83, 0.6761], ["O", 0.2515, 0.2336, 0.7951], ["O", 0.6329, 0.7263, 0.8172], ["O", 0.3943, 0.8944, 0.8513], ["Ta", 0.236, 0.4111, 0.8011], ["O", 0.6787, 0.2012, 0.6953], ["O", 0.3174, 0.4899, 0.707], ["O", 0.9557, 0.1452, 0.8541], ["O", 0.3139, 0.1507, 0.6455], ["O", 0.988, 0.9817, 0.9623], ["Ta", 0.5224, 0.056, 0.8232], ["O", 0.1024, 0.956, 0.8165], ["Mg", 0.6392, 0.0037, 0.8893], ["O", 0.6707, 0.8176, 0.7567], ["O", 0.7948, 0.9929, 0.9115], ["O", 0.8706, 0.3646, 0.8562], ["Ta", 0.3043, 0.8287, 0.8888], ["Ta", 0.6368, 0.5058, 0.9378], ["Mg", 0.2964, 0.8112, 0.7815], ["O", 0.6941, 0.851, 0.647], ["O", 0.7698, 0.5387, 0.8731], ["O", 0.0266, 0.0177, 0.7564], ["Ta", 0.8342, 0.8405, 0.6764], ["Ta", 0.5096, 0.712, 0.7853], ["O", 0.5065, 0.006, 0.9626], ["O", 0.8449, 0.0029, 0.6938], ["O", 0.0055, 0.909, 0.9073], ["O", 0.0235, 0.3479, 0.8042], ["Mg", 0.9582, 0.5762, 0.8562], ["O", 0.3365, 0.1537, 0.961], ["O", 0.6905, 0.6745, 0.6962], ["O", 0.3332, 0.9971, 0.6947], ["O", 0.0436, 0.3348, 0.9084], ["O", 0.8178, 0.6759, 0.6466], ["O", 0.3463, 0.1672, 0.7461], ["O", 0.5059, 0.8857, 0.7954], ["O", 0.4973, 0.9842, 0.6465], ["Mg", 0.8506, 0.2056, 0.9235], ["O", 0.857, 0.8252, 0.8537], ["O", 0.5093, 0.1896, 0.8477], ["O", 0.8369, 0.156, 0.7465], ["O", 0.3207, 0.9849, 0.9095], ["Mg", 0.045, 0.7194, 0.726], ["O", 0.5139, 0.3659, 0.7035], ["Ta", 0.8433, 0.0025, 0.7618], ["Mg", 0.4922, 0.174, 0.7163], ["Mg", 0.9455, 0.3481, 0.7635], ["O", 0.5032, 0.8626, 0.6962], ["O", 0.498, 0.4989, 0.964], ["Mg", 0.6636, 0.3208, 0.8782], ["O", 0.1875, 0.8515, 0.647], ["O", 0.0079, 0.8503, 0.6944], ["O", 0.1629, 0.331, 0.6466], ["O", 0.5491, 0.4444, 0.8293], ["O", 0.6647, 0.3581, 0.9627], ["O", 0.1586, 0.3854, 0.7555], ["O", 0.7039, 0.1963, 0.8041], ["Mg", 0.1424, 0.2761, 0.8767], ["Ta", 0.7208, 0.6041, 0.8383], ["O", 0.0273, 0.5404, 0.7448], ["Ta", 0.8657, 0.2244, 0.8316], ["Ta", 0.2073, 0.0442, 0.7756], ["O", 0.112, 0.7831, 0.8649], ["O", 0.823, 0.5078, 0.6952]]}, "structure_after_r2scan": {"lattice_angstrom": [[9.228, 5.328, 0.0], [-9.228, 5.328, 0.0], [0.0, 0.0, 44.883]], "sites_fractional": [["Si", 0.9965, 0.4973, 0.6108], ["Si", 0.1695, 0.8342, 0.6109], ["Si", 0.0021, 0.9995, 0.61], ["Si", 0.1632, 0.3299, 0.6109], ["Si", 0.3338, 0.6677, 0.6103], ["Si", 0.3312, 0.1637, 0.6099], ["Si", 0.5022, 0.5, 0.6103], ["Si", 0.6701, 0.8347, 0.6109], ["Si", 0.4996, 0.9984, 0.6107], ["Si", 0.6669, 0.3369, 0.6109], ["Si", 0.8322, 0.6669, 0.6104], ["Si", 0.8348, 0.1701, 0.6117], ["C", 0.1657, 0.6656, 0.5973], ["C", 0.3347, 0.9995, 0.5961], ["C", 0.166, 0.1658, 0.5962], ["C", 0.3334, 0.4993, 0.5977], ["C", 0.502, 0.833, 0.5968], ["C", 0.499, 0.3323, 0.597], ["C", 0.6665, 0.6672, 0.5964], ["C", 0.8357, 0.0028, 0.5974], ["C", 0.6669, 0.1682, 0.598], ["C", 0.8327, 0.5013, 0.5964], ["C", 0.001, 0.8325, 0.597], ["C", 0.9994, 0.3329, 0.5965], ["Si", 0.1662, 0.6664, 0.5548], ["Si", 0.3336, 0.9998, 0.5544], ["Si", 0.1661, 0.1663, 0.5544], ["Si", 0.3333, 0.4999, 0.5548], ["Si", 0.5004, 0.833, 0.5546], ["Si", 0.4999, 0.333, 0.5546], ["Si", 0.6663, 0.6667, 0.5545], ["Si", 0.8339, 0.001, 0.5548], ["Si", 0.6667, 0.1671, 0.5551], ["Si", 0.8331, 0.5003, 0.5545], ["Si", 0.0003, 0.8329, 0.5546], ["Si", 0.9996, 0.3328, 0.5546], ["C", 0.1667, 0.5, 0.5406], ["C", 0.3333, 0.8333, 0.5406], ["C", 0.1667, 1.0, 0.5406], ["C", 0.3333, 0.3333, 0.5406], ["C", 0.5, 0.6667, 0.5406], ["C", 0.5, 0.1667, 0.5406], ["C", 0.6667, 0.5, 0.5406], ["C", 0.8333, 0.8333, 0.5406], ["C", 0.6667, 1.0, 0.5406], ["C", 0.8333, 0.3333, 0.5406], ["C", 0.0, 0.6667, 0.5406], ["C", 0.0, 0.1667, 0.5406], ["Si", 0.1667, 0.5, 0.4984], ["Si", 0.3333, 0.8333, 0.4984], ["Si", 0.1667, 1.0, 0.4984], ["Si", 0.3333, 0.3333, 0.4984], ["Si", 0.5, 0.6667, 0.4984], ["Si", 0.5, 0.1667, 0.4984], ["Si", 0.6667, 0.5, 0.4984], ["Si", 0.8333, 0.8333, 0.4984], ["Si", 0.6667, 1.0, 0.4984], ["Si", 0.8333, 0.3333, 0.4984], ["Si", 0.0, 0.6667, 0.4984], ["Si", 0.0, 0.1667, 0.4984], ["C", 0.1667, 0.6667, 0.4843], ["C", 0.3333, 0.0, 0.4843], ["C", 0.1667, 0.1667, 0.4843], ["C", 0.3333, 0.5, 0.4843], ["C", 0.5, 0.8333, 0.4843], ["C", 0.5, 0.3333, 0.4843], ["C", 0.6667, 0.6667, 0.4843], ["C", 0.8333, 0.0, 0.4843], ["C", 0.6667, 0.1667, 0.4843], ["C", 0.8333, 0.5, 0.4843], ["C", 0.0, 0.8333, 0.4843], ["C", 0.0, 0.3333, 0.4843], ["Si", 0.1667, 0.6667, 0.4423], ["Si", 0.3333, 0.0, 0.4423], ["Si", 0.1667, 0.1667, 0.4423], ["Si", 0.3333, 0.5, 0.4423], ["Si", 0.5, 0.8333, 0.4423], ["Si", 0.5, 0.3333, 0.4423], ["Si", 0.6667, 0.6667, 0.4423], ["Si", 0.8333, 0.0, 0.4423], ["Si", 0.6667, 0.1667, 0.4423], ["Si", 0.8333, 0.5, 0.4423], ["Si", 0.0, 0.8333, 0.4423], ["Si", 0.0, 0.3333, 0.4423], ["C", 1.0, 0.5, 0.4284], ["C", 0.1667, 0.8333, 0.4284], ["C", 0.0, 0.0, 0.4284], ["C", 0.1667, 0.3333, 0.4284], ["C", 0.3333, 0.6667, 0.4284], ["C", 0.3333, 0.1667, 0.4284], ["C", 0.5, 0.5, 0.4284], ["C", 0.6667, 0.8333, 0.4284], ["C", 0.5, 1.0, 0.4284], ["C", 0.6667, 0.3333, 0.4284], ["C", 0.8333, 0.6667, 0.4284], ["C", 0.8333, 0.1667, 0.4284], ["Si", 1.0, 0.5, 0.3862], ["Si", 0.1667, 0.8333, 0.3862], ["Si", 0.0, 0.0, 0.3862], ["Si", 0.1667, 0.3333, 0.3862], ["Si", 0.3333, 0.6667, 0.3862], ["Si", 0.3333, 0.1667, 0.3862], ["Si", 0.5, 0.5, 0.3862], ["Si", 0.6667, 0.8333, 0.3862], ["Si", 0.5, 1.0, 0.3862], ["Si", 0.6667, 0.3333, 0.3862], ["Si", 0.8333, 0.6667, 0.3862], ["Si", 0.8333, 0.1667, 0.3862], ["C", 0.1667, 0.6667, 0.3721], ["C", 0.3333, 0.0, 0.3721], ["C", 0.1667, 0.1667, 0.3721], ["C", 0.3333, 0.5, 0.3721], ["C", 0.5, 0.8333, 0.3721], ["C", 0.5, 0.3333, 0.3721], ["C", 0.6667, 0.6667, 0.3721], ["C", 0.8333, 0.0, 0.3721], ["C", 0.6667, 0.1667, 0.3721], ["C", 0.8333, 0.5, 0.3721], ["C", 0.0, 0.8333, 0.3721], ["C", 0.0, 0.3333, 0.3721], ["H", 0.1667, 0.6667, 0.3483], ["H", 0.3333, 0.0, 0.3483], ["H", 0.1667, 0.1667, 0.3483], ["H", 0.3333, 0.5, 0.3483], ["H", 0.5, 0.8333, 0.3483], ["H", 0.5, 0.3333, 0.3483], ["H", 0.6667, 0.6667, 0.3483], ["H", 0.8333, 0.0, 0.3483], ["H", 0.6667, 0.1667, 0.3483], ["H", 0.8333, 0.5, 0.3483], ["H", 0.0, 0.8333, 0.3483], ["H", 0.0, 0.3333, 0.3483], ["Si", 0.0002, 0.4987, 0.0077], ["Si", 0.1649, 0.8327, 0.9987], ["Si", 0.9965, 0.9975, 0.9995], ["Si", 0.1682, 0.3357, 0.999], ["Si", 0.3307, 0.66, 0.9987], ["Si", 0.3326, 0.162, 0.9977], ["Si", 0.5024, 0.4991, 0.9993], ["Si", 0.6696, 0.8328, 0.0001], ["Si", 0.4993, 0.0007, 0.9995], ["Si", 0.6672, 0.334, 0.9993], ["Si", 0.835, 0.6709, 0.9984], ["Si", 0.8322, 0.1675, 0.999], ["C", 0.1679, 0.6658, 0.0136], ["C", 0.3323, 0.9978, 0.014], ["C", 0.1658, 0.1665, 0.012], ["C", 0.3355, 0.4988, 0.0134], ["C", 0.4986, 0.8302, 0.0126], ["C", 0.4994, 0.3315, 0.013], ["C", 0.6678, 0.6656, 0.0138], ["C", 0.8329, 0.0009, 0.0139], ["C", 0.6665, 0.1683, 0.0137], ["C", 0.8338, 0.502, 0.0131], ["C", 0.999, 0.8328, 0.0139], ["C", 0.0008, 0.3325, 0.0146], ["Si", 0.1678, 0.6673, 0.0565], ["Si", 0.333, 0.0001, 0.0555], ["Si", 0.1668, 0.1665, 0.055], ["Si", 0.3345, 0.4999, 0.0556], ["Si", 0.4996, 0.8324, 0.0553], ["Si", 0.4992, 0.3321, 0.0554], ["Si", 0.6671, 0.6668, 0.0557], ["Si", 0.833, 0.9999, 0.0557], ["Si", 0.6658, 0.1667, 0.0556], ["Si", 0.8327, 0.5005, 0.0565], ["Si", 0.9995, 0.8335, 0.0556], ["Si", 0.0002, 0.3325, 0.0568], ["C", 0.1667, 0.5, 0.07], ["C", 0.3333, 0.8333, 0.07], ["C", 0.1667, 1.0, 0.07], ["C", 0.3333, 0.3333, 0.07], ["C", 0.5, 0.6667, 0.07], ["C", 0.5, 0.1667, 0.07], ["C", 0.6667, 0.5, 0.07], ["C", 0.8333, 0.8333, 0.07], ["C", 0.6667, 1.0, 0.07], ["C", 0.8333, 0.3333, 0.07], ["C", 0.0, 0.6667, 0.07], ["C", 0.0, 0.1667, 0.07], ["Si", 0.1667, 0.5, 0.1122], ["Si", 0.3333, 0.8333, 0.1122], ["Si", 0.1667, 1.0, 0.1122], ["Si", 0.3333, 0.3333, 0.1122], ["Si", 0.5, 0.6667, 0.1122], ["Si", 0.5, 0.1667, 0.1122], ["Si", 0.6667, 0.5, 0.1122], ["Si", 0.8333, 0.8333, 0.1122], ["Si", 0.6667, 1.0, 0.1122], ["Si", 0.8333, 0.3333, 0.1122], ["Si", 0.0, 0.6667, 0.1122], ["Si", 0.0, 0.1667, 0.1122], ["C", 0.1667, 0.6667, 0.1262], ["C", 0.3333, 0.0, 0.1262], ["C", 0.1667, 0.1667, 0.1262], ["C", 0.3333, 0.5, 0.1262], ["C", 0.5, 0.8333, 0.1262], ["C", 0.5, 0.3333, 0.1262], ["C", 0.6667, 0.6667, 0.1262], ["C", 0.8333, 0.0, 0.1262], ["C", 0.6667, 0.1667, 0.1262], ["C", 0.8333, 0.5, 0.1262], ["C", 0.0, 0.8333, 0.1262], ["C", 0.0, 0.3333, 0.1262], ["Si", 0.1667, 0.6667, 0.1683], ["Si", 0.3333, 0.0, 0.1683], ["Si", 0.1667, 0.1667, 0.1683], ["Si", 0.3333, 0.5, 0.1683], ["Si", 0.5, 0.8333, 0.1683], ["Si", 0.5, 0.3333, 0.1683], ["Si", 0.6667, 0.6667, 0.1683], ["Si", 0.8333, 0.0, 0.1683], ["Si", 0.6667, 0.1667, 0.1683], ["Si", 0.8333, 0.5, 0.1683], ["Si", 0.0, 0.8333, 0.1683], ["Si", 0.0, 0.3333, 0.1683], ["C", 1.0, 0.5, 0.1822], ["C", 0.1667, 0.8333, 0.1822], ["C", 0.0, 0.0, 0.1822], ["C", 0.1667, 0.3333, 0.1822], ["C", 0.3333, 0.6667, 0.1822], ["C", 0.3333, 0.1667, 0.1822], ["C", 0.5, 0.5, 0.1822], ["C", 0.6667, 0.8333, 0.1822], ["C", 0.5, 1.0, 0.1822], ["C", 0.6667, 0.3333, 0.1822], ["C", 0.8333, 0.6667, 0.1822], ["C", 0.8333, 0.1667, 0.1822], ["Si", 1.0, 0.5, 0.2244], ["Si", 0.1667, 0.8333, 0.2244], ["Si", 0.0, 0.0, 0.2244], ["Si", 0.1667, 0.3333, 0.2244], ["Si", 0.3333, 0.6667, 0.2244], ["Si", 0.3333, 0.1667, 0.2244], ["Si", 0.5, 0.5, 0.2244], ["Si", 0.6667, 0.8333, 0.2244], ["Si", 0.5, 1.0, 0.2244], ["Si", 0.6667, 0.3333, 0.2244], ["Si", 0.8333, 0.6667, 0.2244], ["Si", 0.8333, 0.1667, 0.2244], ["C", 0.1667, 0.6667, 0.2384], ["C", 0.3333, 0.0, 0.2384], ["C", 0.1667, 0.1667, 0.2384], ["C", 0.3333, 0.5, 0.2384], ["C", 0.5, 0.8333, 0.2384], ["C", 0.5, 0.3333, 0.2384], ["C", 0.6667, 0.6667, 0.2384], ["C", 0.8333, 0.0, 0.2384], ["C", 0.6667, 0.1667, 0.2384], ["C", 0.8333, 0.5, 0.2384], ["C", 0.0, 0.8333, 0.2384], ["C", 0.0, 0.3333, 0.2384], ["H", 0.1667, 0.6667, 0.2623], ["H", 0.3333, 0.0, 0.2623], ["H", 0.1667, 0.1667, 0.2623], ["H", 0.3333, 0.5, 0.2623], ["H", 0.5, 0.8333, 0.2623], ["H", 0.5, 0.3333, 0.2623], ["H", 0.6667, 0.6667, 0.2623], ["H", 0.8333, 0.0, 0.2623], ["H", 0.6667, 0.1667, 0.2623], ["H", 0.8333, 0.5, 0.2623], ["H", 0.0, 0.8333, 0.2623], ["H", 0.0, 0.3333, 0.2623], ["O", 0.5278, 0.3298, 0.9139], ["O", 0.6561, 0.1594, 0.9065], ["O", 0.4555, 0.8101, 0.9066], ["Mg", 0.3291, 0.4902, 0.6647], ["Ta", 0.211, 0.542, 0.7307], ["Ta", 0.1844, 0.0184, 0.6761], ["O", 0.1746, 0.1572, 0.6974], ["O", 0.8705, 0.58, 0.8428], ["Mg", 0.4959, 0.1417, 0.9354], ["Mg", 0.7474, 0.8828, 0.8349], ["Ta", 0.6482, 0.4885, 0.6779], ["O", 0.8549, 0.017, 0.8033], ["O", 0.3245, 0.6507, 0.9617], ["O", 0.6905, 0.0201, 0.8489], ["O", 0.5065, 0.4977, 0.6476], ["O", 0.2223, 0.1283, 0.8705], ["O", 0.3239, 0.4492, 0.9059], ["O", 0.3349, 0.6697, 0.6474], ["O", 0.3762, 0.0097, 0.7964], ["Ta", 0.0678, 0.9469, 0.859], ["Mg", 0.6724, 0.0138, 0.6762], ["O", 0.1694, 0.8446, 0.7604], ["O", 0.6721, 0.3568, 0.6477], ["Mg", 0.0246, 0.1948, 0.6793], ["Mg", 0.5006, 0.8285, 0.9478], ["Mg", 0.3395, 0.339, 0.7349], ["O", 0.8348, 0.1781, 0.649], ["O", 0.6748, 0.8301, 0.9635], ["O", 0.3559, 0.6916, 0.7515], ["O", 0.8449, 0.186, 0.9643], ["O", 0.6989, 0.6738, 0.9111], ["O", 0.3113, 0.5995, 0.8048], ["Ta", 0.2056, 0.4806, 0.9278], ["Ta", 0.8369, 0.8587, 0.9313], ["Mg", 0.1716, 0.9797, 0.9394], ["O", 0.0077, 0.9915, 0.6475], ["O", 0.4321, 0.4868, 0.7753], ["O", 0.2711, 0.3798, 0.8421], ["Ta", 0.85, 0.3491, 0.6785], ["O", 0.1691, 0.3607, 0.9634], ["Mg", 0.386, 0.2666, 0.8427], ["O", 0.8203, 0.6683, 0.9614], ["O", 0.1543, 0.8221, 0.9636], ["O", 0.9756, 0.4791, 0.6465], ["O", 0.9971, 0.3473, 0.6991], ["O", 0.1641, 0.6164, 0.902], ["O", 0.1945, 0.6827, 0.7008], ["Ta", 0.3451, 0.8245, 0.6761], ["O", 0.2712, 0.2221, 0.7986], ["O", 0.6196, 0.6892, 0.8205], ["O", 0.4086, 0.895, 0.8544], ["Ta", 0.2434, 0.3937, 0.8021], ["O", 0.6781, 0.1918, 0.6957], ["O", 0.3164, 0.4789, 0.7063], ["O", 0.9792, 0.1224, 0.8558], ["O", 0.3142, 0.1488, 0.646], ["O", 0.984, 0.9791, 0.9629], ["Ta", 0.5361, 0.0421, 0.8225], ["O", 0.1069, 0.9536, 0.8186], ["Mg", 0.6219, 0.9787, 0.8895], ["O", 0.6802, 0.7978, 0.7598], ["O", 0.7818, 0.9774, 0.9127], ["O", 0.8895, 0.3381, 0.8604], ["Ta", 0.2979, 0.8244, 0.8894], ["Ta", 0.6497, 0.4894, 0.935], ["Mg", 0.3084, 0.7987, 0.7822], ["O", 0.6926, 0.8472, 0.6474], ["O", 0.7963, 0.5113, 0.8984], ["O", 0.036, 0.0049, 0.7587], ["Ta", 0.8342, 0.8337, 0.6766], ["Ta", 0.5166, 0.6875, 0.7876], ["O", 0.5055, 0.0004, 0.9636], ["O", 0.8446, 0.9955, 0.6942], ["O", 0.0067, 0.9159, 0.909], ["O", 0.0317, 0.3232, 0.8053], ["Mg", 0.9829, 0.5443, 0.8757], ["O", 0.333, 0.1479, 0.9619], ["O", 0.69, 0.668, 0.6965], ["O", 0.3293, 0.9902, 0.6951], ["O", 0.042, 0.3263, 0.9099], ["O", 0.818, 0.6709, 0.647], ["O", 0.3488, 0.1569, 0.7468], ["O", 0.5142, 0.8691, 0.7979], ["O", 0.4963, 0.9806, 0.6469], ["Mg", 0.8415, 0.191, 0.923], ["O", 0.8516, 0.8204, 0.8592], ["O", 0.5148, 0.177, 0.8453], ["O", 0.842, 0.1382, 0.749], ["O", 0.3222, 0.9774, 0.9121], ["Mg", 0.0528, 0.7118, 0.728], ["O", 0.5124, 0.3574, 0.7033], ["Ta", 0.8502, 0.9845, 0.7635], ["Mg", 0.4924, 0.1656, 0.7158], ["Mg", 0.9575, 0.3319, 0.7645], ["O", 0.5009, 0.858, 0.6968], ["O", 0.5164, 0.5008, 0.9625], ["Mg", 0.6404, 0.2943, 0.8793], ["O", 0.1859, 0.8464, 0.6474], ["O", 0.0077, 0.8457, 0.6948], ["O", 0.1615, 0.3264, 0.647], ["O", 0.5739, 0.4425, 0.8559], ["O", 0.6743, 0.3578, 0.9627], ["O", 0.1683, 0.3738, 0.7556], ["O", 0.7225, 0.1838, 0.8067], ["Mg", 0.1605, 0.277, 0.879], ["Ta", 0.7449, 0.6036, 0.8649], ["O", 0.0341, 0.5286, 0.7467], ["Ta", 0.88, 0.2013, 0.8346], ["Ta", 0.2183, 0.034, 0.7773], ["O", 0.1166, 0.8011, 0.8695], ["O", 0.8187, 0.4966, 0.6958]]}, "definitions": "The barrier for holes is the channel's valence edge less the insulator's, and that for electrons is the insulator's conduction edge less the channel's. By our own rule, the glass's valence edge passes over one filled level for every 20 anions, which in oxides usually puts it 0.2 to 0.7 eV under the highest, and with nitrogen can put it further. Its conduction edge passes over up to as many empty levels that are spread over fewer than ten atoms.", "run_times": ["r²SCAN and HSE06 on the channel's crystal (8 atoms): 8 s on 16 vCPUs (Intel Xeon).", "melt, quench and vibrations of the glass with PET-MAD, 6 runs (110 atoms): 1,496 to 3,610 s each on 4 vCPUs (AMD EPYC).", "r²SCAN relaxation of the glass in the DFT code, 6 runs (110 atoms): 138 to 618 s each on 16 vCPUs (AMD EPYC, Intel Xeon).", "levels of the glass in the DFT code, once with HSE06 and twice with dielectric-dependent PBE0, 6 runs (110 atoms): 251 to 332 s each on 16 vCPUs (AMD EPYC).", "melt and quench of the insulator on the channel with PET-MAD, 10 runs (279 atoms): 734 to 1,786 s each on 16 vCPUs (AMD EPYC, Intel Xeon).", "r²SCAN relaxation of the stack in the DFT code, 10 runs (375 atoms): 192 to 468 s each on 16 vCPUs (AMD EPYC, Intel Xeon)."]}